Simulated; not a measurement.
{"title": "Selective deposition: a molecule's loss from a full layer of SiMe₃(NMe₂) [(dimethylamino)trimethylsilane] on amorphous WO₃ with 4.1 OH per nm² (a model of tungsten's native oxide), by H₂ [hydrogen]", "notation": "A star marks what is bound to the surface. Where an atom or a bond is called the face's, it may be the layer's.", "scope": "Only a few sorts of loss were searched, and “the by-product” is whatever leaves the layer. No other isomer of what leaves was searched.", "series": [{"series": "Selective deposition: a molecule's loss from a layer of SiMe₃(NMe₂) [(dimethylamino)trimethylsilane] on each surface, by H₂ [hydrogen]", "what_changes": "the surface"}, {"series": "Selective deposition: a molecule's loss from a layer of each inhibitor on amorphous WO₃ with 4.1 OH per nm² (a model of tungsten's native oxide), by H₂ [hydrogen]", "what_changes": "the inhibitor"}, {"series": "Selective deposition: a molecule's loss from a layer of SiMe₃(NMe₂) [(dimethylamino)trimethylsilane] on amorphous WO₃ with 4.1 OH per nm² (a model of tungsten's native oxide), by each co-reactant", "what_changes": "the co-reactant"}], "method": {"slab": "The slab is a free film of fixed area, which a learned potential quenched from the melt, gave three split water molecules on top, and annealed. r²SCAN+rVV10 then relaxed it, and found no lower form in three anneals of 2 ps from 700 K. Its lower part is held, and its back is bare. It carries a layer of SiC₃H₉ from SiMe₃(NMe₂), held by Si–O bonds, in place of some of the face's H (SiMe₃(NMe₂) + H* → SiC₃H₉* + C₂H₇N), with 4 in the cell, or 2.7 per nm². Learned potentials proposed that packing, and it's full by our own criterion. For each sort of loss up to three molecules were tried, from the half that the potential finds better held (or the nearest pairs, for a disulfide), and the easiest is given. A weaker one may go sooner, and the last ones later. For this record DFT relaxed all but the 41 held atoms of the slab's 153 (W₂₄Si₄C₁₂H₃₈O₇₅), in a periodic cell of 13.00 by 13.00 Å at 120° (1.46 nm²) that is 30 Å high.", "dft": "Plane-wave PAW DFT, with a cutoff of 540 eV (around which the plane waves fade out), the Γ point alone, Gaussian smearing of 0.01 eV and a dipole correction. Each gas is one molecule in a box, at the same cutoff. Structures were converged on r²SCAN+rVV10's own forces, to 0.03 eV/Å unless a doubt says otherwise, by our optimiser, in which a learned potential only chooses the next point. Each energy is then a single point with a search for lower electronic states, magnetic ones included. The values in HSE06-D3(BJ), optB88-vdW, rev-vdW-DF2 and ωB97M-V are such single points on r²SCAN+rVV10's structures, and not those methods' own minima or saddles.", "search_for_poses": "The bound state is the lowest unreacted one that the searches for reactions met, so only places near the reacting sites were tried.", "search_for_reactions": "The sorts of reaction were chosen by rule, from the molecule's groups and the face's sites. Each was searched with the potential PET-MAD (PET-MAD-S 1.6, learned from r²SCAN without spin), with D3(BJ) added, from many docked starts at a few sites of each kind, by climbing from half-made bonds and by driving them. DFT followed the likeliest paths of the likeliest sorts, going by their tops and by how firmly their products are held. A product is its own path's unless its outcome says otherwise, and a lower one may lie at another site. A saddle has a negative curvature in DFT, and was followed down on both sides. No barrier was searched for between the gas, the bound state and a path's own start. A lower path, or another reaction altogether, may exist.", "warnings": "The optimiser's points go through the program's interface for dynamics, which can warn of a trajectory's energy whenever the search jumps to an unrelated structure. A real change of electronic state at a given structure shows against its single point, and is then listed as a doubt.", "states": "All of these are r²SCAN+rVV10's, unless a key names another method. An atom's number is its place in the cell, and a bonded neighbour is any atom within about 1.3 times the sum of the covalent radii, which at a saddle can be a mere contact. Energies count from the surface before the step, with any arriving gas far away. An imaginary wavenumber is from DFT's curvature along a direction that the optimiser's model gave, so its size is a lower limit. A slab's gap and edges are those of the whole thin slab at its k-points, surface states and underside included, so they aren't the material's own. Where a molecule has no bound empty level, its LUMO is a state of its box. The dipole is the whole cell's, and is positive where its positive end is on top. Lists of vibrations hold the other atoms still, and so can give a smaller imaginary one. Positions are those of the molecule and the atoms that hold it, with the vacuum along +z."}, "known_errors": ["This method's transition states missed our check against measurements: r²SCAN+rVV10 put 18 of 19, mostly of small molecules on silicon and metals, lower against the gas than experiments do, and was off by 0.38 eV on average (76% of their mean size, or 3.7 decades in a rate at 250 °C), and rev-vdW-DF2 by 0.30 eV (59%). A second check judged r²SCAN+rVV10's mean errors by pass marks that we fixed beforehand. Its measurements are mostly of small molecules, and its desorptions mostly of weakly bound ones, near 200 K. The 55 free-energy barriers to desorption from metals were 22% off, mostly too high, which passes, but is no better than guessing one value for all (rev-vdW-DF2 was 30% off, mostly too low, and misses). Without Au and Ag r²SCAN+rVV10's error is 32%, which would miss. The 31 on bare oxides and graphite were 18% off, which passes (rev-vdW-DF2 was 29% off, and misses). The 20 prefactors of desorption were 1.5 decades off, mostly too high, which only just passes, but is no better than guessing one value for all. The 16 free-energy barriers to a first reaction on metals were 26% off, mostly too low, which misses (rev-vdW-DF2 was 26% off, mostly too low, and misses). The 14 free-energy barriers to a layer's decomposition on metals were 51% off, mostly too high, which misses, and is no better than guessing one value for all (rev-vdW-DF2 was 50% off, and misses). The worst was four times too high, in a perfect layer that left its fragments no free site, and 3 more layers gave no value. The 10 chances that a precursor reacts at a collision were 4.2 decades off, too high in 8, which misses, and is no better than guessing one value for all (rev-vdW-DF2 was 4.0 decades off, too high in 8, and misses). About half of those references are our estimates from the dose that saturates a face, whereas the calculation is for its best site. The 12 chances that H₂ or CH₄ reacts at a collision with a metal were 1.6 decades off, too high in 12, which passes (rev-vdW-DF2 was 1.0 decades off, too high in 10, and passes). The 43 full layers' densities were 27% off, which misses. On metals the outcome was right for 42 of 43 molecules that react on heating, and 18 of 27 that leave whole, which misses. Another 5 of its slowest cases hadn't ended. No rate was checked for a precursor of Mo, Ru or Hf, on a native oxide, or for any precursor on a layer.", "Outside the rates, energies are electronic ones, extrapolated to no smearing, with no zero-point, thermal or entropy terms and no spin–orbit coupling. They hold for this slab and coverage, and the slab's size wasn't varied for this case.", "The layer is one small, perfect patch, and its neighbours' rearranging adds noise to every energy. A molecule beside a gap, a step or an earlier loss may go much sooner. One that has made further bonds to the face or to its neighbours, which this layer leaves out, may go much later.", "These are calculated steps on ideal slabs, and no forecast of whether or where a film grows, even where the methods agree. A rule that we built on such steps called 22 of 50 published cases of selective deposition rightly (44%), where always saying “no selectivity” gets 25."], "doubts": ["This is one patch of 1.5 nm² of one glass, whose sites differ from each other and from other patches'. All of its W is W(VI), where a real native oxide has lower oxides and the metal beneath it, which can take or give electrons.", "Some of these results are doubtful; see the notes after them."], "binding": {"value": {"quantity": "adsorption energy, which is negative where it binds. With its sign turned it's the barrier to desorption, if none lies in the way of adsorption", "eV": {"r²SCAN+rVV10": -0.07, "HSE06-D3(BJ)": -0.09, "optB88-vdW": -0.11, "rev-vdW-DF2": -0.08, "ωB97M-V": -0.09}, "agreement": "The slab's 5 methods with dispersion agree on the sign, and span 0.04 eV, about a value near zero."}, "held_by": "no bond or hydrogen bond, going by distances", "shortest_distances_Å": {"its H to the face's O": 2.68}, "states": {"the surface alone": {"bonded_neighbours_Å": {"O52": "W45 1.70", "H130": "C129 1.09"}, "bader_charges_e": {"O52": -0.87, "H130": 0.03}, "gap_eV": {"r²SCAN+rVV10": 2.67, "HSE06-D3(BJ)": 3.56}, "band_edges_from_the_vacuum_eV": {"r²SCAN+rVV10": {"highest_filled": -6.75, "lowest_empty": -4.08}, "HSE06-D3(BJ)": {"highest_filled": -7.41, "lowest_empty": -3.85}}, "dipole_e_Å": 1.41}, "the free molecule": {"bonded_neighbours_Å": {"H154": "H155 0.74", "H155": "H154 0.74"}, "bader_charges_e": {"H154": 0.0, "H155": 0.0}, "homo_lumo_gap_eV": {"r²SCAN+rVV10": 10.91, "HSE06-D3(BJ)": 11.49}}, "the bound molecule": {"bonded_neighbours_Å": {"O52": "W45 1.70", "H130": "C129 1.09", "H154": "H155 0.74", "H155": "H154 0.74"}, "bader_charges_e": {"O52": -0.87, "H130": 0.04, "H154": -0.02, "H155": 0.02, "sum over the atoms from the gas": 0.0}, "gap_eV": {"r²SCAN+rVV10": 2.67, "HSE06-D3(BJ)": 3.56}, "dipole_e_Å": 1.42}}, "vibrations": {"method": "r²SCAN+rVV10, harmonic, with imaginary wavenumbers written as negative", "moving_atoms": "H2", "zero_point_energy_less_the_reactants_eV": 0.06, "wavenumbers_per_cm": [4384, 265, 233, 211, 155, 76]}, "positions_Å": "W45 5.98 5.50 15.39; O52 5.98 6.98 16.24; C129 3.69 8.24 18.37; H130 4.70 7.82 18.35; H154 6.58 6.39 19.51; H155 6.59 6.33 18.77"}, "notes_on_the_binding": ["HSE06-D3(BJ)'s values are less sure, since the program warned of the surface alone and the bound molecule (dispersion reference change)."], "reactions": [{"sort": "the group's removal with the co-reactant", "equation": "C₃H₉Si* + H₂ → C₃H₁₀Si + H*", "reacting_bonds": {"where_the_path's_search_began": "with its hydrogen going to an O atom bonded to one Si and one W, for the first molecule that was tried", "bonds_to_form": ["Si102–H154", "H155–O56"], "bonds_to_break": ["H154–H155", "Si102–O56"]}, "outcome": "One saddle was found on the path.", "doubts": ["Some of these results are doubtful; see the notes after them."], "values": [{"quantity": "barrier, from the bound molecule to the highest saddle", "eV": {"r²SCAN+rVV10": 2.31, "HSE06-D3(BJ)": 2.31, "optB88-vdW": 2.29, "rev-vdW-DF2": 2.23, "ωB97M-V": 2.33}, "agreement": "The slab's 5 methods with dispersion span 0.10 eV, or 4% of r²SCAN+rVV10's value."}, {"quantity": "energy of the highest saddle, from the reactants apart", "eV": {"r²SCAN+rVV10": 2.24, "HSE06-D3(BJ)": 2.21, "optB88-vdW": 2.18, "rev-vdW-DF2": 2.15, "ωB97M-V": 2.23}, "agreement": "The slab's 5 methods with dispersion agree on the sign, and span 0.09 eV, or 4% of r²SCAN+rVV10's value."}, {"quantity": "reaction energy with all the products on the surface, from the reactants apart", "eV": {"r²SCAN+rVV10": 1.17, "HSE06-D3(BJ)": 1.09, "optB88-vdW": 1.15, "rev-vdW-DF2": 1.1, "ωB97M-V": 1.19}, "agreement": "The slab's 5 methods with dispersion agree on the sign, and span 0.10 eV, or 9% of r²SCAN+rVV10's value."}, {"quantity": "reaction energy with the by-product in the gas, from the reactants apart", "eV": {"r²SCAN+rVV10": 1.56, "HSE06-D3(BJ)": 1.56, "optB88-vdW": 1.7, "rev-vdW-DF2": 1.42, "ωB97M-V": 1.66}, "agreement": "The slab's 5 methods with dispersion agree on the sign, and span 0.28 eV, or 18% of r²SCAN+rVV10's value."}, {"quantity": "desorption energy of the by-product, which includes the surface's relaxation afterwards, with no barrier searched for", "eV": {"r²SCAN+rVV10": 0.39, "HSE06-D3(BJ)": 0.47, "optB88-vdW": 0.55, "rev-vdW-DF2": 0.32, "ωB97M-V": 0.47}, "agreement": "The slab's 5 methods with dispersion agree on the sign, and span 0.23 eV, or 59% of r²SCAN+rVV10's value."}], "notes": ["HSE06-D3(BJ)'s values are less sure, since the program warned of the surface before the step, the saddle, the path's end, the adsorbed complex and the surface after the step (dispersion reference change)."], "states": [{"state": "the path's start", "is": "a minimum", "energy_eV": 0.44, "lengths_Å": {"Si102–H154": 3.38, "H155–O56": 2.36, "H154–H155": 0.74, "Si102–O56": 1.69}}, {"state": "the saddle", "is": "a saddle", "energy_eV": 2.24, "lengths_Å": {"Si102–H154": 1.83, "H155–O56": 1.63, "H154–H155": 0.81, "Si102–O56": 2.43}, "angles_deg": {"H155–H154–Si102": 82, "O56–Si102–H154": 67, "H154–H155–O56": 160, "Si102–O56–H155": 51}, "imaginary_wavenumber_per_cm": 275, "bonded_neighbours_Å": {"O56": "W73 1.76", "Si102": "C111 1.83, C103 1.84, C107 1.87, H154 1.83, H155 1.89", "H154": "H155 0.81, Si102 1.83", "H155": "H154 0.81, Si102 1.89"}, "bader_charges_e": {"O56": -1.03, "Si102": 2.9, "H154": -0.23, "H155": 0.21}, "gap_eV": {"r²SCAN+rVV10": 2.79, "HSE06-D3(BJ)": 3.77}, "dipole_e_Å": 1.9}, {"state": "the path's end", "is": "a minimum", "energy_eV": 1.17, "lengths_Å": {"Si102–H154": 1.5, "H155–O56": 0.98, "H154–H155": 2.57, "Si102–O56": 3.16}, "bonded_neighbours_Å": {"O56": "H155 0.98, W73 1.87", "Si102": "H154 1.50, C111 1.87, C107 1.88, C103 1.88", "H154": "Si102 1.50", "H155": "O56 0.98"}, "bader_charges_e": {"O56": -1.14, "Si102": 2.9, "H154": -0.72, "H155": 0.64}, "gap_eV": {"r²SCAN+rVV10": 2.65, "HSE06-D3(BJ)": 3.53}, "dipole_e_Å": 1.23}, {"state": "the surface after the step", "is": "a minimum", "lengths_Å": {"H155–O56": 0.97}, "bonded_neighbours_Å": {"O56": "H155 0.97, W73 1.88", "H155": "O56 0.97"}, "bader_charges_e": {"O56": -1.13, "H155": 0.63}, "gap_eV": {"r²SCAN+rVV10": 2.65, "HSE06-D3(BJ)": 3.51}, "band_edges_from_the_vacuum_eV": {"r²SCAN+rVV10": {"highest_filled": -6.85, "lowest_empty": -4.2}, "HSE06-D3(BJ)": {"highest_filled": -7.49, "lowest_empty": -3.98}}, "dipole_e_Å": 1.32}, {"state": "the leaving gas", "is": "a molecule of SiC₃H₁₀", "lengths_Å": {"Si102–H154": 1.49}, "bonded_neighbours_Å": {"Si102": "H154 1.49, C107 1.87, C111 1.87, C103 1.87", "H154": "Si102 1.49"}, "bader_charges_e": {"Si102": 2.9, "H154": -0.72}, "homo_lumo_gap_eV": {"r²SCAN+rVV10": 7.37, "HSE06-D3(BJ)": 7.67}}], "vibrations_at_its_top": {"method": "r²SCAN+rVV10, harmonic, with imaginary wavenumbers written as negative", "moving_atoms": "C3H11OSi", "zero_point_energy_less_the_reactants_eV": 0.13, "wavenumbers_per_cm": [3408, 3129, 3126, 3114, 3109, 3104, 3089, 3024, 3022, 3010, 1451, 1445, 1442, 1435, 1426, 1422, 1320, 1287, 1281, 1269, 894, 883, 881, 842, 801, 785, 761, 745, 736, 709, 690, 621, 365, 326, 314, 273, 248, 242, 232, 204, 182, 170, 146, 128, 93, 57, 43, -283]}, "positions_Å": {"the saddle": "O56 9.94 3.85 16.61; W73 10.11 3.76 14.86; Si102 10.51 5.23 18.53; C103 12.08 4.30 18.28; H104 11.88 3.24 18.15; H105 12.57 4.65 17.37; H106 12.75 4.43 19.13; C107 10.23 5.60 20.33; H108 9.23 6.01 20.52; H109 10.96 6.35 20.63; H110 10.37 4.73 20.97; C111 9.96 6.61 17.47; H112 10.10 7.56 18.00; H113 8.89 6.51 17.23; H114 10.50 6.65 16.53; H154 9.09 4.12 18.84; H155 9.22 3.93 18.07", "the surface after the step": "O56 9.93 3.83 16.64; W73 10.15 3.75 14.77; H155 9.08 4.19 16.95"}, "notes_on_the_results": {"doubts": ["The path's start lies 0.51 eV above the adsorbed complex. No path up to it was converged, so a higher saddle may lie there."]}}, {"sort": "the group's replacement by the co-reactant", "equation": "C₃H₉OSi* + H₂ → C₃H₁₀OSi + H*", "reacting_bonds": {"where_the_path's_search_began": "at a W atom bonded to six O, for the first molecule that was tried", "bonds_to_form": ["H155–O56", "H154–W73"], "bonds_to_break": ["H154–H155"], "bonds_free_to_break_or_stay": ["O56–W73"]}, "outcome": "One saddle was found on the path. DFT relaxed another start at this site to a minimum with the by-product still adsorbed, and that gives the products on the surface. This path wasn't joined to it.", "values": [{"quantity": "barrier, from the bound molecule to the highest saddle", "eV": {"r²SCAN+rVV10": 2.32, "HSE06-D3(BJ)": 2.35, "optB88-vdW": 2.37, "rev-vdW-DF2": 2.3, "ωB97M-V": 2.49}, "agreement": "The slab's 5 methods with dispersion span 0.19 eV, or 8% of r²SCAN+rVV10's value."}, {"quantity": "energy of the highest saddle, from the reactants apart", "eV": {"r²SCAN+rVV10": 2.25, "HSE06-D3(BJ)": 2.26, "optB88-vdW": 2.26, "rev-vdW-DF2": 2.22, "ωB97M-V": 2.39}, "agreement": "The slab's 5 methods with dispersion agree on the sign, and span 0.17 eV, or 8% of r²SCAN+rVV10's value."}, {"quantity": "reaction energy with all the products on the surface, from the reactants apart", "eV": {"r²SCAN+rVV10": 1.28, "HSE06-D3(BJ)": 1.09, "optB88-vdW": 1.25, "rev-vdW-DF2": 1.18, "ωB97M-V": 1.18}, "agreement": "The slab's 5 methods with dispersion agree on the sign, and span 0.19 eV, or 15% of r²SCAN+rVV10's value."}, {"quantity": "reaction energy with the by-product in the gas, from the reactants apart", "eV": {"r²SCAN+rVV10": 1.87, "HSE06-D3(BJ)": 1.82, "optB88-vdW": 2.01, "rev-vdW-DF2": 1.72, "ωB97M-V": 1.77}, "agreement": "The slab's 5 methods with dispersion agree on the sign, and span 0.29 eV, or 16% of r²SCAN+rVV10's value."}, {"quantity": "desorption energy of the by-product, which includes the surface's relaxation afterwards, with no barrier searched for", "eV": {"r²SCAN+rVV10": 0.59, "HSE06-D3(BJ)": 0.73, "optB88-vdW": 0.76, "rev-vdW-DF2": 0.53, "ωB97M-V": 0.59}, "agreement": "The slab's 5 methods with dispersion agree on the sign, and span 0.23 eV, or 39% of r²SCAN+rVV10's value."}], "notes": ["Where two minima follow each other on the path, the saddle between them wasn't located. They can differ in conformation or in bonding.", "HSE06-D3(BJ)'s values are less sure, since the program warned of the surface before the step, the saddle, the path's end, the adsorbed complex, the surface after the step and the products together on the surface (dispersion reference change)."], "states": [{"state": "the saddle", "is": "a saddle", "energy_eV": 2.25, "lengths_Å": {"H155–O56": 1.3, "H154–W73": 1.95, "H154–H155": 0.91, "O56–W73": 2.09}, "angles_deg": {"H154–H155–O56": 146, "W73–O56–H155": 69, "H155–H154–W73": 81, "O56–W73–H154": 63}, "imaginary_wavenumber_per_cm": 955, "bonded_neighbours_Å": {"O56": "Si102 1.67, W73 2.09", "W73": "O38 1.79, O8 1.82, O7 1.87, O90 2.00, O56 2.09, O79 2.31, H154 1.95, H155 2.02", "H154": "H155 0.91, W73 1.95", "H155": "H154 0.91, W73 2.02"}, "bader_charges_e": {"O56": -1.4, "W73": 3.09, "H154": -0.27, "H155": 0.37}, "gap_eV": {"r²SCAN+rVV10": 2.24, "HSE06-D3(BJ)": 3.12}, "dipole_e_Å": 1.33}, {"state": "the surface after the step", "is": "a minimum", "lengths_Å": {"H154–W73": 1.74}, "bonded_neighbours_Å": {"W73": "H154 1.74, O8 1.77, O38 1.78, O7 1.92, O90 1.98, O79 2.14", "H154": "W73 1.74"}, "bader_charges_e": {"W73": 2.98, "H154": -0.36}, "gap_eV": {"r²SCAN+rVV10": 2.49, "HSE06-D3(BJ)": 3.35}, "band_edges_from_the_vacuum_eV": {"r²SCAN+rVV10": {"highest_filled": -6.82, "lowest_empty": -4.33}, "HSE06-D3(BJ)": {"highest_filled": -7.45, "lowest_empty": -4.1}}, "dipole_e_Å": 1.19}, {"state": "the products together on the surface", "bonded_neighbours_Å": {"O56": "H155 0.97, Si102 1.67", "W73": "H154 1.75, O38 1.77, O8 1.78, O7 1.90, O90 1.99, O79 2.11", "H154": "W73 1.75", "H155": "O56 0.97"}, "bader_charges_e": {"O56": -1.44, "W73": 3.0, "H154": -0.4, "H155": 0.58}, "gap_eV": {"r²SCAN+rVV10": 1.99, "HSE06-D3(BJ)": 2.92}, "dipole_e_Å": 1.07}]}], "rates": {"about": "Rates are by transition-state theory, from each named method's energies on r²SCAN+rVV10's structures, with a value for each temperature. The spread is the range of the methods' logarithms. rev-vdW-DF2 and optB88-vdW are close kin, so their agreement shows little. Gases are ideal, with their translation, rigid rotation, symmetry number and spin. Calculated vibrations are r²SCAN+rVV10's harmonic ones, of the whole molecule and of the surface's light atoms that it engages. A small imaginary one counts as real, and any under 50 cm⁻¹ is raised to that. Estimated vibrations come from a rule of ours, which turns a gas's rigid motions into soft vibrations and is fitted to calculated ones, so their prefactors are only typical ones. On 919 calculated states, most of them outside that fit, it misses the free energy's thermal part by 12% on average (about 13-fold in a rate at 280 °C), and by far more with bulky ligands, so it's shifted to match a like calculated state where there is one. Every site is taken to cover 0.2 nm², to match the calculated one, to ignore its neighbours and to trap each molecule that strikes it while it's empty. Desorption follows from that by detailed balance. “At once” marks a constant over kT/h, about 10¹³ s⁻¹, where this theory fails and no spread is given. A reaction's rate is how fast an unreacted site is converted for good, if that were its only reaction. A layer's group that leaves as a molecule counts as lost only once it's in the gas. The rate includes the wait for a molecule, so it can't exceed the collisions, and methods that all reach that limit may still differ on the barrier. Tunnelling, other conformers and a weakly bound molecule's free gliding are left out, so the spread isn't the whole error. These are single steps on an ideal face, and not rates of growth.", "celsius": [150, 250, 350, 450], "gas_pressure_Pa": 10, "log10_collisions_with_a_site_per_second": [5.3, 5.2, 5.2, 5.1], "the_whole_molecule": {"vibrations": "calculated", "entropy_of_adsorption_J_per_mol_K_at_250_C_and_1_bar": -74, "desorption": {"log10_rate_constant_per_second": {"r²SCAN+rVV10": ["at once", "at once", 13.0, 13.0], "rev-vdW-DF2": ["at once", 13.0, 13.0, 12.9], "optB88-vdW": [12.6, 12.7, 12.7, 12.7], "HSE06-D3(BJ)": [12.8, 12.8, 12.8, 12.8], "ωB97M-V": [12.8, 12.8, 12.8, 12.8], "spread": [null, null, 0.3, 0.3]}}, "log10_share_of_sites_taken_if_it_did_not_react": {"r²SCAN+rVV10": [-7.8, -7.9, -7.8, -7.8], "rev-vdW-DF2": [-7.8, -7.8, -7.8, -7.8], "optB88-vdW": [-7.4, -7.5, -7.5, -7.5], "HSE06-D3(BJ)": [-7.6, -7.6, -7.7, -7.7], "ωB97M-V": [-7.6, -7.6, -7.7, -7.7], "spread": [0.4, 0.4, 0.3, 0.3]}}, "reactions": [{"equation": "C₃H₉Si* + H₂ → C₃H₁₀Si + H*", "vibrations": "calculated", "over_its_transition_state_from_the_bound_molecule": {"log10_prefactor_per_second_at_250_C": 11.0, "arrhenius_activation_energy_eV_at_250_C": {"r²SCAN+rVV10": 2.32, "rev-vdW-DF2": 2.24, "optB88-vdW": 2.3, "HSE06-D3(BJ)": 2.32, "ωB97M-V": 2.34}, "log10_rate_constant_per_second": {"r²SCAN+rVV10": [-16.6, -11.3, -7.7, -5.2], "rev-vdW-DF2": [-15.6, -10.5, -7.1, -4.6], "optB88-vdW": [-16.5, -11.2, -7.6, -5.1], "HSE06-D3(BJ)": [-16.6, -11.3, -7.7, -5.2], "ωB97M-V": [-16.8, -11.5, -7.9, -5.3], "spread": [1.2, 1.0, 0.8, 0.7]}}, "log10_reverse_rate_constant_per_second": {"r²SCAN+rVV10": [-0.1, 2.2, 3.8, 4.9], "rev-vdW-DF2": [0.1, 2.4, 3.9, 5.1], "optB88-vdW": [0.3, 2.5, 4.0, 5.1], "HSE06-D3(BJ)": [-0.7, 1.7, 3.3, 4.5], "ωB97M-V": [0.2, 2.5, 4.0, 5.1], "spread": [1.0, 0.8, 0.7, 0.6]}, "desorption_of_its_by_product": {"log10_rate_constant_per_second": {"r²SCAN+rVV10": [12.8, "at once", "at once", "at once"], "rev-vdW-DF2": ["at once", "at once", "at once", "at once"], "optB88-vdW": [10.9, 11.9, 12.6, 13.1], "HSE06-D3(BJ)": [11.9, 12.7, "at once", "at once"], "ωB97M-V": [11.9, 12.7, "at once", "at once"]}}, "log10_chance_that_a_colliding_molecule_reacts_before_it_leaves": {"r²SCAN+rVV10": [-29.7, -24.4, -20.8, -18.1], "rev-vdW-DF2": [-28.7, -23.5, -20.1, -17.5], "optB88-vdW": [-29.1, -23.9, -20.3, -17.8], "HSE06-D3(BJ)": [-29.4, -24.1, -20.6, -18.0], "ωB97M-V": [-29.7, -24.3, -20.7, -18.1], "spread": [1.0, 0.9, 0.7, 0.6]}, "log10_rate_per_site_per_second_if_it_were_the_only_reaction": {"r²SCAN+rVV10": [-24.4, -19.2, -15.6, -13.0], "rev-vdW-DF2": [-23.4, -18.3, -14.9, -12.4], "optB88-vdW": [-23.8, -18.7, -15.2, -12.6], "HSE06-D3(BJ)": [-24.2, -18.9, -15.4, -12.8], "ωB97M-V": [-24.4, -19.1, -15.6, -13.0], "spread": [1.0, 0.9, 0.7, 0.6]}}, {"equation": "C₃H₉OSi* + H₂ → C₃H₁₀OSi + H*", "vibrations": "calculated and estimated", "over_its_transition_state_from_the_bound_molecule": {"log10_prefactor_per_second_at_250_C": 10.1, "log10_rate_constant_per_second": {"r²SCAN+rVV10": [-17.3, -12.1, -8.5, -6.0], "rev-vdW-DF2": [-17.1, -11.9, -8.4, -5.8], "optB88-vdW": [-18.0, -12.6, -9.0, -6.3], "HSE06-D3(BJ)": [-17.8, -12.4, -8.8, -6.2], "ωB97M-V": [-19.4, -13.7, -9.9, -7.1], "spread": [2.3, 1.8, 1.5, 1.3]}}, "log10_rate_per_site_per_second_if_it_were_the_only_reaction": {"r²SCAN+rVV10": [-25.2, -19.9, -16.4, -13.8], "rev-vdW-DF2": [-24.9, -19.7, -16.2, -13.6], "optB88-vdW": [-25.3, -20.1, -16.5, -13.9], "HSE06-D3(BJ)": [-25.3, -20.1, -16.5, -13.9], "ωB97M-V": [-26.9, -21.4, -17.6, -14.8], "spread": [2.0, 1.7, 1.4, 1.2]}}]}, "notes_on_the_results": {"doubts": ["The layer is crowded, in that its weakest molecule gains 0.7 eV less than a lone one in r²SCAN+rVV10. Any one molecule's loss can relieve that, so a fast loss may only thin the layer.", "D3's coefficients for W switch near these structures, by a step of about 0.13 eV for each such atom, so HSE06-D3(BJ)'s values are less sure."]}, "run_times": ["r²SCAN+rVV10 relaxation, with the learned potential PET-MAD choosing the steps, 10 runs (140 to 155 atoms): 44 to 193 s each on 16 vCPUs (AMD EPYC).", "r²SCAN+rVV10 single point, with a search for lower electronic states, 17 runs (140 to 155 atoms): 92 to 433 s each on 16 vCPUs (AMD EPYC, Intel Xeon).", "r²SCAN+rVV10 relaxation of a molecule in the DFT code, with the learned potential PET-MAD choosing the steps, 3 runs (2 to 15 atoms): 13 to 47 s each on 8 vCPUs (AMD EPYC).", "r²SCAN+rVV10 single point of a molecule in the DFT code, with a search for lower electronic states, 3 runs (2 to 15 atoms): 18 to 62 s each on 8 vCPUs (AMD EPYC).", "search for the step's paths with the learned potential PET-MAD and D3(BJ), 2 runs (155 atoms): 2,360 to 5,255 s each on 32 vCPUs (AMD EPYC).", "r²SCAN+rVV10 search for saddles and their ends in the DFT code, with the learned potential PET-MAD choosing the steps, 2 runs (155 atoms): 2,293 to 13,915 s each on 16 vCPUs (AMD EPYC).", "anneals by molecular dynamics, and relaxations with a learned potential, and not DFT, 2 runs (140 to 141 atoms): 14 to 50 s each on one shared H100.", "rev-vdW-DF2 single point of a molecule in the DFT code, with a search for lower electronic states, 3 runs (2 to 15 atoms): 10 to 76 s each on 8 vCPUs (AMD EPYC, Intel Xeon).", "optB88-vdW single point of a molecule in the DFT code, with a search for lower electronic states, 3 runs (2 to 15 atoms): 10 to 44 s each on 8 vCPUs (AMD EPYC, Intel Xeon).", "HSE06-D3(BJ) single point of a molecule in the DFT code, with a search for lower electronic states, 3 runs (2 to 15 atoms): 9 to 63 s each on 8 vCPUs (AMD EPYC, Intel Xeon).", "ωB97M-V single point of a molecule in the DFT code, with a search for lower electronic states, 3 runs (2 to 15 atoms): 25 to 145 s each on 8 vCPUs (AMD EPYC, Intel Xeon).", "rev-vdW-DF2 single point, with a search for lower electronic states, 2 runs (153 to 155 atoms): 86 to 179 s each on 16 vCPUs (Intel Xeon).", "optB88-vdW single point, with a search for lower electronic states, 2 runs (153 to 155 atoms): 94 to 106 s each on 16 vCPUs (AMD EPYC, Intel Xeon).", "HSE06-D3(BJ) single point, with a search for lower electronic states (153 atoms): 18 s on one H200.", "ωB97M-V single point, with a search for lower electronic states (153 atoms): 49 s on one H200.", "rev-vdW-DF2 single points on 4 structures in the DFT code, with a search for lower electronic states, 2 runs (155 atoms): 339 to 644 s each on 16 vCPUs (AMD EPYC).", "optB88-vdW single points on 4 structures in the DFT code, with a search for lower electronic states, 2 runs (155 atoms): 397 to 413 s each on 16 vCPUs (AMD EPYC, Intel Xeon).", "HSE06-D3(BJ) single points on 4 structures in the DFT code, with a search for lower electronic states, 2 runs (155 atoms): 67 s each on one H200.", "ωB97M-V single points on 4 structures in the DFT code, with a search for lower electronic states, 2 runs (155 atoms): 192 to 229 s each on one H200.", "r²SCAN+rVV10 force constants by finite differences in the DFT code, 15 runs (141 to 155 atoms): 260 to 1,546 s each on 16 vCPUs (AMD EPYC, Intel Xeon).", "r²SCAN+rVV10 force constants by finite differences in the DFT code, 2 runs (2 to 14 atoms): 25 to 943 s each on 8 vCPUs (AMD EPYC, Intel Xeon).", "HSE06-D3(BJ) single point, with a search for lower electronic states (155 atoms): 593 s on 16 vCPUs (Intel Xeon).", "ωB97M-V single point, with a search for lower electronic states (155 atoms): 3,166 s on 16 vCPUs (Intel Xeon)."]}